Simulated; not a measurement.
{"formula": "MgZr4Au5", "space_group": "P4/mmm", "property": "orbital make-up of the electronic states", "method": {"name": "r²SCAN, with Löwdin's projections of the states", "program": "our DFT code", "known_error": "In our tests on 61 crystals, our DFT code and VASP agreed within 0.05 eV on a centre and 1 point on a share nine times in ten, but another choice of orbitals often changes a share by 10 to 60% of itself, and typically moves a centre by 0.1 eV, or by 0.3 for an early metal's d and 0.7 for a metal's p."}, "notes": ["Our DFT code projects the states on free atoms' orbitals, made orthogonal by Löwdin's method, and our own script averages over energy, so counts and shares are approximate.", "A shell's centre is the mean energy of the middle 80% of its filled states, over all its element's atoms, and its marks are the means around their 10% and 90% points. Its count includes its share of the bonds, so a formally empty shell has one too.", "Energies are from the Fermi level, and states are counted down to −12 eV, or −17 for Zr 4d. A shell may have gaps between its marks, so its centre is a mean and needn't be a level. Weight in a distant band can pull a mark far out, and the centre too.", "Densities of states are of both spins, and are converged to about 5%, except beside narrow peaks and in dips. Those at the Fermi level are averaged over about 0.1 eV, so beside a steep edge they take in its tail.", "The rest of the states lies in shells that aren't named, such as most elements' outer s, or in no orbital, as between the atoms. Most metals' empty p shells aren't projected on, so their neighbours' counts and shares take in part of that weight.", "These states are calculated without spin–orbit coupling, which would split Au 5d."], "values": {"filled_shells": {"Zr 4d": {"electrons_per_atom": 3.1, "centre_eV": -2.21, "lower_mark_eV": -5.9, "upper_mark_eV": -0.3}, "Au 5d": {"electrons_per_atom": 9.6, "centre_eV": -5.15, "lower_mark_eV": -6.1, "upper_mark_eV": -3.8}}, "states_at_the_fermi_level_per_eV_per_atom": 0.72, "mean_states_per_eV_per_atom_in_ranges_from_the_fermi_level": {"−1.5 to 0 eV": 0.68, "−0.3 to 0 eV": 0.73, "0 to 0.3 eV": 0.72, "0 to 1.5 eV": 0.66}, "shares_at_the_fermi_level_percent": {"Zr 4d": 66, "Au 5d": 8, "the rest": 26}, "states_at_the_fermi_level_per_eV_per_atom_of_its_element": {"Zr 4d": 1.18, "Au 5d": 0.12}}, "structure": {"cell": {"a": 3.16, "c": 19.319}, "sites": [["Mg", "1a", 0, 0, 0], ["Zr", "2g", 0, 0, 0.1912], ["Zr", "2g", 0, 0, 0.3969], ["Au", "1d", 0.5, 0.5, 0.5], ["Au", "2h", 0.5, 0.5, 0.0905], ["Au", "2h", 0.5, 0.5, 0.2939]], "relaxed_in": "r²SCAN", "starting_structure": "a calculated one from the Alexandria database"}, "ground_state": {"method": "r²SCAN", "program": "our DFT code", "energy_above_hull_meV_per_atom": 69, "magnetic_order": "ferrimagnetic"}, "notes_on_the_results": {"notes": ["Within 1.5 eV of the Fermi level the density of states, per eV and atom and averaged over about 0.1 eV, is highest (0.79) at +0.80 eV. Within 1.5 eV of the Fermi level it is lowest (0.43) at the upper end of that range.", "The remaining notes are on the crystal's structure and ground state.", "Its opposed Zr moments are equal, as in an antiferromagnet, and it counts as ferrimagnetic only because no symmetry relates their sites. DFT often gives a metal weak moments that the real one lacks, so this one's may not be real."]}, "run_times": {"this_property": ["Our DFT code, r²SCAN single point with density of states (10 atoms, 363 k-points, 1,764-point k-mesh for the density of states, spin-polarised): 38 s on 16 vCPUs (AMD EPYC)."]}}